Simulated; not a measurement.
{"formula": "ZnSn2", "space_group": "Fm-3m", "property": "Mössbauer parameters", "of": {"nucleus": "119Sn"}, "method": {"name": "r²SCAN", "program": "dft", "known_error": "In our tests its isomer shifts missed 27 measured ones by 0.12 mm/s on average, and its splittings were typically a quarter off, and too large for tin(II)."}, "notes": ["The parameters are for atoms at rest. Velocities are for the γ ray of 23.87 keV.", "The isomer shift is against CaSnO₃ or SnO₂, from the density at the nucleus by a straight line that is fitted to the measured shifts of 27 sites. How well it ranks similar crystals hasn't been tested.", "The values leave out spin–orbit coupling.", "The remaining notes are on the crystal's structure and ground state.", "r²SCAN puts grey tin, the reference for Sn, about 0.1 eV per atom too far below white tin, the metal (against the real difference in Mehl et al., arXiv:2010.07168). So a metal's formation energy can be about 0.1 eV too high for each Sn atom, as our fit to measured intermetallics also finds, with a wide scatter. That changes its energy above the hull only where elemental Sn is a competing phase."], "values": {"sites": {"Sn": {"isomer_shift_mm_per_s": 2.7, "quadrupole_splitting_mm_per_s": 0}}}, "structure": {"cell": {"a": 6.688}, "sites": [["Zn", "4a", 0, 0, 0], ["Sn", "8c", 0.25, 0.25, 0.25]], "relaxed_in": "r²SCAN", "starting_structure": "a calculated one from the Alexandria database"}, "ground_state": {"method": "r²SCAN", "program": "dft", "energy_above_hull_meV_per_atom": 158, "magnetic_order": "none"}, "notes_on_the_results": {"notes": ["By Löwdin's projections, Sn's valence shell holds 1.74 s and 2.72 p electrons. These counts move charge from anions to cations, so they compare only between sites with like neighbours, and to about 0.03 electron. In a few test crystals an s electron was worth about +3.6 mm/s of shift, and a p electron −0.4."]}, "run_times": {"this_property": ["r²SCAN single point with electric field gradients, 2 runs (3 atoms): 13 s (17×17×17 k-mesh) and 26 s (24×24×24 k-mesh) on 4 vCPUs (Intel Xeon).", "r²SCAN single point (3 atoms, 14×14×14 k-mesh): 8 s on 4 vCPUs (Intel Xeon).", "Together these used 3.1 vCPU-minutes."]}}